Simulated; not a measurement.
{"reaction": "[Ge(OH)₄] + C₆H₅NO₂ ⇌ [Ge(C₆H₄NO₂)(OH)₃(H₂O)]", "what": "Exchange of hydroxide, oxide or water for C₆H₅NO₂, to give Ge(IV) with 1 × picolinate, at a net charge of 0", "ligand": {"name": "picolinate", "as_a_neutral_molecule": "C₆H₅NO₂", "SMILES_without_its_movable_protons,_and_with_its_donors_numbered": "[n:1]1ccccc1C([O-:2])=[O:3]"}, "about": "An equilibrium in water at 25 °C and infinite dilution, of the sort that decides what wet etches, cleans and polishes dissolve and keep in solution. A complex here has one central atom, and is given in its lowest form found, with whatever number of bound waters that has. Ions and ligands are crossed to fill series, so many of these species would really precipitate, polymerise or react further, or form too slowly to be seen, and none of that is considered.", "series": ["Exchange of hydroxide, oxide or water for C₆H₅NO₂, to give M(IV) with 1 × picolinate, at a net charge of 0", "Exchange of hydroxide, oxide or water for L, with a charge of 0, to give Ge(IV) with 1 × L, at a net charge of 0", "Exchange of hydroxide, oxide or water for C₆H₅NO₂, to give Ge(IV) with n × picolinate, at a net charge of 0", "Exchange of hydroxide, oxide or water for C₆H₅NO₂, to give Ge(IV) with 1 × picolinate, at a net charge of q"], "method": {"solvent": "There are two models of the water, both inside a continuum. The fuller one gives each solute 12 explicit outer waters, beyond any that are bound to its centre. The other has no outer waters. The continuum has no hydrogen bonds, and hydrates small or highly charged ions too weakly, so without outer waters a reaction that neutralises charge is often too favourable by many powers of ten.", "structures": "The learned potential OrbMol-v2, with a cheap continuum and corrections from DFT, searched the number of bound waters, the donors, the protons' places, the shape and the conformation. The lowest forms were then relaxed in B3LYP-D4 by PySCF, in C-PCM water with SMD's radii, with def2-SVP on H to F, def2-TZVP on heavier atoms (less the main groups' f functions), and diffuse functions on N, chalcogens and halogens. They were ranked by their free energy in ωB97M-V, the main method, less 8 kJ/mol for each bound water, which is our estimate of its gain from outer waters. The lowest was given outer waters, as were any close second and any likely form with one or two more bound waters, which may last only among outer ones. The lowest of those was then taken, by that method and the potential's vibrations, or by DFT's own where those were in doubt. It's used in every method. The model with no outer waters uses the form from which that cluster was begun, which needn't be its own lowest. Except under its clusters, a species is described below as it is with no outer waters.", "outer_waters": "The learned potential searched about 250 arrangements of the outer waters on that form, and B3LYP-D4 relaxed the whole of the likeliest cluster in which the solute keeps its protons and ligands. Its vibrations are from one-sided differences of DFT's forces, less the potential's estimate of their anharmonic error. A solute X has the chemical potential of X(H₂O)₁₂, less that of (H₂O)₁₂ at a twelfth of the liquid's concentration. One minimum so stands for the liquid's many arrangements. Bound waters may come off as it relaxes, which leaves more than 12 outer ones, and those further ones are subtracted at water's own chemical potential. The solute's conformation isn't searched again among the waters, so it may keep an inner hydrogen bond that they would really open. A free ligand, or an ion with only water's ligands, usually has the mean of two or three independent searches. Any CCSD(T) value with outer waters is ωB97M-V's, plus what CCSD(T) changes in the reaction without them, in which each proton is for this counted as H₃O⁺ less H₂O. There is none if a species has another form among the waters.", "free_energies": "All methods share the terms for nuclear motion: a rigid rotor with B3LYP-D4's unscaled harmonic vibrations, from differences of its forces, with Grimme's free-rotor entropy for modes under about 100 cm⁻¹. Small imaginary wavenumbers, which waters' nearly free turns often give, count as real. The terms include the spin's multiplicity and the symmetry number, which for a complex and its clusters is that of its donors on the nearest ideal polyhedron, halved if it's chiral and its ligand isn't. A linear complex has the whole molecule's, if that is larger. Other forms, conformers and orbital degeneracy aren't counted. Solutes are at 1 mol/L, and water is the pure liquid.", "energies": "Final energies are single points by PySCF, in the def2-TZVPD basis with density fitting, in SMD's continuum of water at 25 °C, with SMD18's radii for Br and I and at least 2 Å for each metal. Elements past Kr have def2's scalar-relativistic core potentials, and there is no other relativity, no spin–orbit coupling and no counterpoise correction. The second continuum is C-PCM, with 1.2 times the van der Waals radii (1.32 Å for H, and at least 2.4 Å for metals) and no surface tensions. The values in a vacuum are on the same structures. There most ions with two or more negative charges don't bind their last electrons, which only the basis holds in. CCSD(T) is a composite estimate of its basis limit in a vacuum, with ωB97M-V's solvation energy added: Hartree–Fock in quadruple zeta, MP2's correlation extrapolated from triple and quadruple zeta (both by PySCF), and Psi4's DLPNO-CCSD(T) less its local MP2 in triple zeta, with its normal cut-offs, but for a tight one on pairs and looser ones on triples. The bases are jun-cc-pV(n+d)Z for H, B to F and Al to Cl, cc-pwCVnZ for the d block, and aug-cc-pwCVnZ less its highest diffuse shell for the heavier p block, with core potentials from Cu on. The d block's outer cores and the heavier p block's d shells are correlated, and other cores are frozen. On 14 small reactions of ours, the local approximation was 0.014 eV (0.6% of their mean size) from canonical CCSD(T) on average, and at most 0.04 eV (3%), and bound every complex a little too weakly.", "water": "With outer waters, a water molecule's chemical potential is the step from (H₂O)₁₂ to (H₂O)₁₃, by the means of about 16 searches of each. Without them, it's that of one molecule in the continuum, at 55.34 mol/L.", "properties": "Charges, spins and Wiberg's bond orders are of ωB97M-V's orbitals in SMD, in intrinsic atomic orbitals that are built on the free atoms' Hartree–Fock orbitals. The frontier levels are that calculation's too, where the lowest empty one is often a diffuse state, and the dipole is about the centre of mass.", "tests": "Of 464 species that were searched again with twice the starts, 13 came out over 14 kJ/mol lower with outer waters, which is 2.5 powers of ten in a constant, and 13 as much higher. The largest fall was 25 kJ/mol. Of 925 searches of outer waters on ions that had several, 1 ended over 25 kJ/mol above their middle one, or the lower of two. Such a stray is left out, but wouldn't be noticed in a complex with a ligand, which nearly always has only one. In 189 reactions with no outer waters, ωB97M-V/def2-QZVPPD was 2.9 kJ/mol from the main method on average (4.2% of their free energies' mean size). In 189 reactions with no outer waters, ωB97M-V by Psi4 was 0.9 kJ/mol from the main method on average (1.3% of their free energies' mean size).", "runs": "The runs below include those on rival forms, whose warnings needn't apply to the forms that are used."}, "results": [{"model": "with 12 outer waters", "equation": "[Ge(OH)₄] + C₆H₅NO₂ ⇌ [Ge(C₆H₄NO₂)(OH)₃(H₂O)]", "known_error": "We found too few measured constants of this sort to check it. As a rough guide, this is the check of our binding constants. Against 553 binding constants that were measured, or follow from measured constants, ωB97M-V's values with 12 outer waters were 2.5 powers of ten off on average (50% of their mean size), with a mean error of +1.8.", "scatter": "Independent searches of one solute's outer waters scatter by about 6 kJ/mol, which here is a standard deviation of about 1.3 in the value.", "log₁₀ K of exchange": {"ωB97M-V": 4.0, "PBE0-D3(BJ)": 1.4, "r²SCAN-D4": 3.6, "CCSD(T)": 1.0}, "agreement": "The 4 methods agree in sign, and span 3.0, or 75% of ωB97M-V's value. They share the structures and the model of the water, whose errors aren't in that spread."}, {"model": "with no outer waters", "equation": "[Ge(OH)₄] + C₆H₅NO₂ ⇌ [Ge(C₆H₄NO₂)(OH)₃(H₂O)]", "known_error": "We found too few measured constants of this sort to check it. As a rough guide, this is the check of our binding constants. Against 553 binding constants that were measured, or follow from measured constants, ωB97M-V's values with no outer waters were 9.3 powers of ten off on average (185% of their mean size), with a mean error of +9.3.", "log₁₀ K of exchange": {"ωB97M-V": -1.3, "PBE0-D3(BJ)": -2.7, "r²SCAN-D4": -1.1, "LC-ωPBE-D3(BJ)": -2.7, "CCSD(T)": -4.2}, "agreement": "The 5 methods agree in sign, and span 3.1, or 238% of ωB97M-V's value. They share the structures and the model of the water, whose errors aren't in that spread.", "in_another_continuum": {"ωB97M-V in C-PCM": 1.3}}], "free_energy's_parts_kJ_per_mol": {"ωB97M-V energy in a vacuum": -126.7, "ωB97M-V SMD solvation": 89.8, "B3LYP-D4 nuclear motion, with spin and symmetry": 44.1, "total with no outer waters": 7.2, "ωB97M-V change to the model with outer waters": -29.8, "total with 12 outer waters": -22.6}, "species": [{"species": "[Ge(OH)₄]", "spin": "singlet", "coordination_number": 4, "shape": "tetrahedral", "bonds_to_the_centre": [{"donor": "OH", "B3LYP-D4_lengths_Å": [1.774, 1.774, 1.774, 1.774], "ωB97M-V_bond_orders": [0.78, 0.78, 0.78, 0.78]}], "ωB97M-V_charges_e": {"Ge": 1.8, "OH, on average": -0.45}, "most_positive_proton": {"on": "O", "ωB97M-V_charge_e": 0.421, "B3LYP-D4_bond_length_Å": 0.971}, "ωB97M-V_levels_eV": {"highest filled": -11.522, "lowest empty": 0.445}, "ωB97M-V_dipole_D": 0.01, "ωB97M-V_SMD_solvation_energy_kJ_per_mol": -80.2, "CCSD_T1_diagnostic": 0.0129, "B3LYP-D4_zero_point_energy_kJ_per_mol": 140.5, "B3LYP-D4_symmetric_stretch_of_the_bonds_to_the_centre_cm⁻¹": 674, "symmetry_number": 12, "searched": {"relaxations by the learned potential": 264, "constitutions ranked by DFT": 5, "forms that DFT began to relax": 7}, "its_clusters_with_outer_waters": [{"hydrogen_bonds_given_to_the_outer_waters": 4, "hydrogen_bonds_taken_from_them": 3, "ωB97M-V_charge_on_them_e": 0.18, "B3LYP-D4_bonds_to_the_centre_Å": {"OH": [1.765, 1.769, 1.777, 1.778]}, "ωB97M-V_chemical_potential_less_that_with_no_outer_waters_kJ_per_mol": 5.1}, {"hydrogen_bonds_given_to_the_outer_waters": 4, "hydrogen_bonds_taken_from_them": 5, "ωB97M-V_charge_on_them_e": 0.08, "B3LYP-D4_bonds_to_the_centre_Å": {"OH": [1.765, 1.768, 1.78, 1.783]}, "ωB97M-V_chemical_potential_less_that_with_no_outer_waters_kJ_per_mol": 11.3}, {"hydrogen_bonds_given_to_the_outer_waters": 4, "hydrogen_bonds_taken_from_them": 5, "ωB97M-V_charge_on_them_e": 0.08, "B3LYP-D4_bonds_to_the_centre_Å": {"OH": [1.767, 1.77, 1.775, 1.782]}, "ωB97M-V_chemical_potential_less_that_with_no_outer_waters_kJ_per_mol": 9.2}]}, {"species": "C₆H₅NO₂", "spin": "singlet", "the_ligands'_movable_protons_are_on": {"ring N": 1}, "most_positive_proton": {"on": "N", "ωB97M-V_charge_e": 0.381, "B3LYP-D4_bond_length_Å": 1.028}, "ωB97M-V_most_negative_donor's_charge_e": -0.73, "ωB97M-V_levels_eV": {"highest filled": -10.221, "lowest empty": -0.222}, "ωB97M-V_dipole_D": 16.2, "ωB97M-V_SMD_solvation_energy_kJ_per_mol": -129.1, "CCSD_T1_diagnostic": 0.0158, "B3LYP-D4_zero_point_energy_kJ_per_mol": 273.9, "symmetry_number": 1, "searched": {"relaxations by the learned potential": 352, "constitutions ranked by DFT": 4, "forms that DFT began to relax": 4}, "its_clusters_with_outer_waters": [{"hydrogen_bonds_given_to_the_outer_waters": 1, "hydrogen_bonds_taken_from_them": 3, "ωB97M-V_charge_on_them_e": -0.12, "ωB97M-V_chemical_potential_less_that_with_no_outer_waters_kJ_per_mol": 2.3}, {"hydrogen_bonds_given_to_the_outer_waters": 1, "hydrogen_bonds_taken_from_them": 4, "ωB97M-V_charge_on_them_e": -0.17, "ωB97M-V_chemical_potential_less_that_with_no_outer_waters_kJ_per_mol": 5.0}, {"hydrogen_bonds_given_to_the_outer_waters": 1, "hydrogen_bonds_taken_from_them": 3, "ωB97M-V_charge_on_them_e": -0.11, "ωB97M-V_chemical_potential_less_that_with_no_outer_waters_kJ_per_mol": -0.5}]}, {"species": "[Ge(C₆H₄NO₂)(OH)₃(H₂O)]", "spin": "singlet", "coordination_number": 6, "shape": "distorted octahedral", "opposite_each_other": ["H₂O and OH", "OH and carboxyl O of C₆H₄NO₂", "OH and ring N of C₆H₄NO₂"], "bonds_to_the_centre": [{"donor": "carboxyl O of C₆H₄NO₂", "B3LYP-D4_lengths_Å": [1.953], "ωB97M-V_bond_orders": [0.47]}, {"donor": "ring N of C₆H₄NO₂", "B3LYP-D4_lengths_Å": [2.053], "ωB97M-V_bond_orders": [0.43]}, {"donor": "OH", "B3LYP-D4_lengths_Å": [1.822, 1.824, 1.827], "ωB97M-V_bond_orders": [0.68, 0.69, 0.67]}, {"donor": "H₂O", "B3LYP-D4_lengths_Å": [2.307], "ωB97M-V_bond_orders": [0.22]}], "ωB97M-V_charges_e": {"Ge": 1.67, "C₆H₄NO₂": -0.32, "OH, on average": -0.5, "H₂O": 0.15}, "most_positive_proton": {"on": "O", "ωB97M-V_charge_e": 0.43, "B3LYP-D4_bond_length_Å": 0.972}, "ωB97M-V_levels_eV": {"highest filled": -10.296, "lowest empty": -0.148}, "ωB97M-V_dipole_D": 11.61, "ωB97M-V_SMD_solvation_energy_kJ_per_mol": -119.5, "CCSD_T1_diagnostic": 0.014, "B3LYP-D4_zero_point_energy_kJ_per_mol": 417.6, "symmetry_number": 0.5, "searched": {"relaxations by the learned potential": 220, "constitutions ranked by DFT": 19, "forms that DFT began to relax": 9}, "other_forms": [{"form": "[Ge(C₆H₄NO₂)(OH)₃]", "spin": "singlet", "shape": "trigonal bipyramidal", "donors": {"ring N of C₆H₄NO₂": 1, "carboxyl O of C₆H₄NO₂": 1, "OH": 3}, "free_energy_above_it_with_no_outer_waters_kJ_per_mol": {"ωB97M-V": -11.2, "PBE0-D3(BJ)": -16.3, "r²SCAN-D4": -9.9, "LC-ωPBE-D3(BJ)": -16.6}}], "B3LYP-D4_harmonic_wavenumbers_cm⁻¹": "66i 59 68 117 130 143 152 164 176 188 198 211 230 258 262 271 288 293 314 435 471 473 497 560 572 605 610 625 670 703 727 782 841 870 896 905 924 935 1014 1052 1055 1070 1114 1155 1197 1294 1329 1389 1475 1508 1585 1633 1662 1712 3213 3228 3237 3254 3738 3797 3799 3800 3816", "B3LYP-D4_atoms_Å": "Ge 0.000 0.000 0.000; N -0.877 -1.812 0.401; C -1.831 -2.042 1.311; C -2.317 -3.332 1.524; C -1.795 -4.388 0.775; C -0.799 -4.130 -0.172; C -0.365 -2.820 -0.328; C 0.696 -2.396 -1.307; O 0.950 -1.123 -1.284; O 1.250 -3.200 -2.049; H -2.201 -1.179 1.865; H -3.095 -3.495 2.270; H -2.161 -5.406 0.924; H -0.362 -4.921 -0.780; O 1.317 -0.250 1.241; O -1.595 -0.152 -1.660; O -1.295 0.833 0.974; O 0.551 1.495 -0.889; H 1.114 0.255 2.043; H -1.326 0.401 -2.413; H -2.422 0.246 -1.341; H -1.254 1.789 0.820; H 1.311 1.299 -1.458", "forms_compared_with_outer_waters": {"about": "Each is from its own search, and as DFT left it. Their free energies are by ωB97M-V and the learned potential's vibrations, and are unsure by about 10 kJ/mol. ", "forms": [{"form": "[Ge(C₆H₄NO₂)(OH)₃(H₂O)]", "spin": "singlet", "shape": "octahedral", "donors": {"ring N of C₆H₄NO₂": 1, "carboxyl O of C₆H₄NO₂": 1, "OH": 3, "H₂O": 1}, "free_energy_kJ_per_mol": 0}, {"form": "[Ge(C₆H₄NO₂)(OH)₃]", "spin": "singlet", "shape": "trigonal bipyramidal", "donors": {"ring N of C₆H₄NO₂": 1, "carboxyl O of C₆H₄NO₂": 1, "OH": 3}, "free_energy_kJ_per_mol": 13}]}, "its_clusters_with_outer_waters": [{"hydrogen_bonds_given_to_the_outer_waters": 3, "hydrogen_bonds_taken_from_them": 5, "ωB97M-V_charge_on_them_e": -0.08, "B3LYP-D4_bonds_to_the_centre_Å": {"carboxyl O of C₆H₄NO₂": [1.978], "ring N of C₆H₄NO₂": [2.057], "OH": [1.838, 1.84, 1.856], "H₂O": [2.037]}, "ωB97M-V_chemical_potential_less_that_with_no_outer_waters_kJ_per_mol": -19.0}], "the_first_cluster's_B3LYP-D4_atoms_Å": "Ge 0.000 0.000 0.000; N -1.492 -1.273 0.621; C -2.422 -1.005 1.544; C -3.376 -1.961 1.894; C -3.351 -3.208 1.271; C -2.369 -3.473 0.311; C -1.452 -2.473 0.015; C -0.341 -2.624 -0.986; O 0.425 -1.593 -1.092; O -0.204 -3.667 -1.630; H -2.399 -0.017 1.999; H -4.125 -1.717 2.649; H -4.087 -3.971 1.529; H -2.306 -4.433 -0.200; O 0.989 -0.644 1.433; O -1.258 0.359 -1.561; O -0.732 1.445 0.874; O 1.344 0.956 -0.810; H 1.759 -0.074 1.579; H -0.794 0.280 -2.451; H -1.632 1.296 -1.567; H -0.613 2.243 0.336; H 2.105 0.401 -1.109; O -2.639 2.638 2.378; H -1.929 2.111 1.934; H -2.233 2.979 3.189; O 2.232 -1.072 -4.027; H 2.770 -0.887 -4.811; H 2.777 -0.782 -3.251; O -2.775 4.415 0.267; H -2.173 5.154 0.439; H -2.734 3.855 1.081; O 2.365 2.991 0.680; H 1.988 2.221 0.180; H 1.796 3.082 1.458; O 0.681 2.945 -2.568; H 0.940 2.220 -1.946; H 1.159 3.733 -2.226; O 1.862 -3.194 1.265; H 2.279 -3.408 2.113; H 1.539 -2.259 1.362; O 3.495 -0.485 -1.695; H 3.608 -1.405 -1.319; H 4.364 -0.060 -1.647; O -1.983 2.862 -1.885; H -2.216 3.432 -1.114; H -1.050 3.079 -2.128; O 2.003 4.980 -1.181; H 2.878 5.246 -1.502; H 2.181 4.326 -0.459; O 3.622 -3.030 -0.863; H 3.005 -3.125 -0.098; H 3.129 -3.384 -1.641; O 2.139 -3.747 -3.123; H 1.277 -3.749 -2.649; H 2.173 -2.860 -3.545; O -0.070 0.434 -3.923; H 0.757 -0.107 -3.978; H 0.241 1.353 -3.832"}], "run_times": ["a search by a learned potential (OrbMol-v2, with a cheap continuum), with single points by B3LYP-D4 in C-PCM water in PySCF, 3 runs (3 to 14 atoms): 18 to 163 s each on 8 vCPUs (AMD EPYC, Intel Xeon).", "relaxation of the likeliest forms by B3LYP-D4 in C-PCM water, in PySCF, 5 runs (3 to 14 atoms): 17 to 182 s each on 4 vCPUs (AMD EPYC).", "a search by a learned potential (OrbMol-v2, with a cheap continuum), with single points and forces by B3LYP-D4 in C-PCM water in PySCF, 2 runs (14 to 15 atoms): 105 to 185 s each on 8 vCPUs (AMD EPYC).", "vibrations by B3LYP-D4 in C-PCM water, in PySCF, 3 runs (3 to 14 atoms): 5 to 304 s each on 4 vCPUs (AMD EPYC, Intel Xeon).", "def2-TZVPD single points in PySCF, in four functionals in SMD water, and in ωB97M-V also in C-PCM and a vacuum, 9 runs (3 to 20 atoms): 11 to 794 s each on 4 vCPUs (AMD EPYC, Intel Xeon).", "a search for forms with more bound waters by a learned potential (OrbMol-v2, with a cheap continuum), with single points by B3LYP-D4 in C-PCM water in PySCF (15 atoms): 37 s on 8 vCPUs (Intel Xeon).", "a search of outer waters by a learned potential (OrbMol-v2, with a cheap continuum), 8 runs (45 to 59 atoms): 474 to 1,128 s each on 32 vCPUs (AMD EPYC, Intel Xeon).", "relaxation with outer waters by B3LYP-D4 in C-PCM water, in PySCF, 8 runs (45 to 59 atoms): 493 to 1,300 s each on 16 vCPUs (AMD EPYC, Intel Xeon).", "vibrations with outer waters by B3LYP-D4 in C-PCM water, in PySCF, 12 runs (45 to 59 atoms): 1,155 to 2,308 s each on 32 vCPUs (AMD EPYC).", "def2-TZVPD single points in PySCF, in three functionals in SMD water, 6 runs (45 to 50 atoms): 527 to 1,460 s each on 16 vCPUs (AMD EPYC, Intel Xeon).", "a search by a learned potential (OrbMol-v2, with a cheap continuum), with single points and forces by B3LYP-D4 in C-PCM water in PySCF (26 atoms): 418 s on 16 vCPUs (Intel Xeon).", "relaxation of the likeliest forms by B3LYP-D4 in C-PCM water, in PySCF (23 atoms): 660 s on 8 vCPUs (AMD EPYC).", "def2-TZVPD single points in PySCF, in four functionals in SMD water, and in ωB97M-V also in C-PCM and a vacuum (23 atoms): 489 s on 8 vCPUs (Intel Xeon).", "vibrations by B3LYP-D4 in C-PCM water, in PySCF, 2 runs (20 to 23 atoms): 561 to 713 s each on 16 vCPUs (AMD EPYC).", "def2-TZVPD single points in PySCF, in three functionals in SMD water, 2 runs (56 to 59 atoms): 873 to 1,220 s each on 32 vCPUs (AMD EPYC)."]}